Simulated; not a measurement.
{"fragment": "NH2", "formula": "H2N", "covered_by": "N*, 6 in the cell, or 5.9 a nm²", "face": "Ru(0001)", "about": "Part of a network of reactions for the thermal atomic layer deposition of Ru on itself. The slab was cut from the crystal at rev-vdW-DF2's lattice (a = 2.711, c = 4.276 Å), and is 6.4 Å thick, with its lowest 50% of atoms held. In rev-vdW-DF2's tests of this slab with Cl, CO and an adatom, a finer k-mesh than the energies' moved an energy of adsorption by up to 0.01 eV (0.5%), a wider cell (where the site was the same) by 0.01 eV (0.6%), and more held layers by 0.07 eV (3.3%), where the percentages are of those energies' mean size.", "method": "Plane-wave PAW DFT in our DFT code. rev-vdW-DF2 made the structures and vibrations, from starts that learned potentials proposed, and r²SCAN+rVV10, optB88-vdW and RPBE are single points on those structures. optB88-vdW is close kin to rev-vdW-DF2, so their agreement shows little. RPBE has no dispersion, so it binds large fragments too weakly, to the slab and to each other. A star marks what is adsorbed. Energies are electronic, with no zero-point energy unless they say so. PET-MAD ran with D3 dispersion. The slab is Ru64, with its lowest 32 atoms held, in a cell of 1.02 nm² by 22.5 Å, with a dipole correction. Its k-mesh is 2×2 shifted for structures and 3×3 shifted for energies, which are extrapolated from a Gaussian smearing of 0.2 eV. Each energy had a search for lower electronic states. rev-vdW-DF2's also tested for a magnet, and the other methods have spin only where it found one. In a bond or a structure the slab's atoms are marked (s) and the layer's (l), and z is from the slab's highest atom under the layer alone. Atoms count as bonded within 1.22 times the sum of their covalent radii plus 0.1 Å, and hollows of different stacking aren't told apart. Wavenumbers are with the slab held still, so by the reduced mass the stretch of a bond to one of its atoms is too low, by up to about half where that atom is much the lighter. The layer is held still too, so the stretch of a heavy atom's bond to one of its light atoms can be several times too low. The layer's copies are spectators, and whatever the equation names is added to them. Every structure has that same count, which stay whole on the slab but are arranged anew, and its energy is taken against the layer alone, as its own search arranged it, which needn't be the lowest way. What is added can squeeze the spectators into the rest of a small cell, which can cost more than on a wide face at this coverage. Only a metal atom that is added, bare or in a complex, may bond to spectators, and not if one of its ligands is their like. Any other bond to one counts as another species, and so as another step. Whether such a layer would form, or last at a process's temperature, isn't tested here.", "the_layer_alone_in_rev-vdW-DF2": {"copies_by_their_bonds": {"N to 3 Ru": 6}}, "known_errors": ["Against 9 binding energies of H, O and small molecules on Ru, Rh and Ir, derived from measurements, the mean absolute error was 0.33 eV (29% of the mean size) in rev-vdW-DF2, 0.49 (43%) in r²SCAN+rVV10, 0.33 (29%) in optB88-vdW and 0.29 (25%) in RPBE. In rev-vdW-DF2, all of them were too strong. RPBE's error is mostly that of NH₃ and two alkanes, which it binds too weakly or not at all. In rev-vdW-DF2, 7 differences between them of over 0.2 eV (0.61 on average) were 25% off, and 100% had the right sign. So rev-vdW-DF2 missed our pass mark (0.2 eV and 25%, with differences under 50% off and 85% right in sign). Trends between faces are barely tested. No measured case had a halogen, a precursor or a large ligand, or was on Mo or a compound.", "That check is of clean faces. Among spectators only two values were checked, water's binding among O on Ru and CO's barrier to burning among O on Rh (with 0.44 of a layer, against the measured 0.5), and the mean absolute error was 0.18 eV (20% of the mean size) in rev-vdW-DF2, 0.33 (37%) in r²SCAN+rVV10, 0.18 (21%) in optB88-vdW and 0.27 (30%) in RPBE. These are too few for a pass.", "A lower arrangement may exist. A fragment that is no step's reactant has seldom had such a start.", "Of 161 random states and tops on covered faces, a search twice as long from another seed found one lower by over 0.1 eV for 29 (18%), by 1.12 eV at most, and only a higher one for 25. It found one for 1 of the 2 that had none.", "In 14 random cases with no spin in the narrower cells, VASP's r²SCAN+rVV10 gave the saddles' heights over their two ends within 0.008 eV of this program's on average (1.0% of their mean size), and 0.04 eV at worst."], "search": "The learned potential PET-MAD relaxed 56 starts, and then 32 changes to the lowest. Some were set aside, as it bonded to a spectator (1 start). Another learned potential relaxed the lowest again. DFT relaxed 4 of the proposed structures.", "reaction": "NH3(g) → NH2* + 0.5 H2(g)", "its_energy_eV": {"covered": {"rev-vdW-DF2": -0.57, "r²SCAN+rVV10": -0.64, "optB88-vdW": -0.55, "RPBE": 0.02, "range": "0.66 eV, 148% of their mean size (0.09 eV without RPBE)", "signs": "too near zero to tell"}, "clean": {"rev-vdW-DF2": -0.75, "r²SCAN+rVV10": -0.81, "optB88-vdW": -0.73, "RPBE": -0.18}}, "rise_from_the_clean_face_eV": {"rev-vdW-DF2": 0.18, "r²SCAN+rVV10": 0.17, "optB88-vdW": 0.18, "RPBE": 0.21, "range": "0.04 eV, 22% of their mean size (0.01 eV without RPBE)", "signs": "agree"}, "in_rev-vdW-DF2": {"bonded": "N to 2 Ru", "bonded_on_the_clean_face": "N to 2 Ru", "bonds_to_the_slab_Å": {"N1–Ru(s)": [2.09, 2.12]}, "own_bonds_Å": {"N1–H2": 1.02, "N1–H3": 1.02}, "bader_charge_e": -0.26, "bader_charges_e": {"N1": -1.03, "H2": 0.38, "H3": 0.38}, "work_function_eV": {"the_layer_alone": 5.84, "with_it": 5.36}, "wavenumbers_cm-1": "186 321 498 659 693 748 1510 3331 3422", "to_the_nearest_spectators_Å": ["H2–N(l) 2.98", "N1–N(l) 3.03", "H3–N(l) 3.16"], "structure_Å": "N1 0.00 0.00 1.63; H2 0.08 0.83 2.23; H3 -0.05 -0.83 2.23; Ru(s) -1.19 0.10 -0.08; Ru(s) 1.37 -0.01 0.02; N(l) 1.30 3.26 1.02; N(l) 2.87 0.77 1.05; N(l) -0.08 -3.76 1.04"}, "run_times": ["a search for a fragment's layers with the learned potential PET-MAD (84 atoms): 798 s on 16 vCPUs (AMD EPYC).", "anneals by molecular dynamics, and relaxations with a learned potential, and not DFT (70 atoms): 89 s on one shared H100.", "relaxations with a learned potential, and not DFT, 2 runs (70 to 73 atoms): 1 s each on one shared H100.", "rev-vdW-DF2 relaxation of a slab in our DFT code, 8 runs (70 to 73 atoms): 25 to 111 s each on 16 vCPUs (AMD EPYC, Intel Xeon).", "rev-vdW-DF2 single point on a slab in our DFT code, with a search for lower electronic states, 3 runs (70 to 73 atoms): 19 to 272 s each on 16 vCPUs (AMD EPYC).", "a search for a fragment's poses with the learned potential PET-MAD (67 atoms): 60 s on 16 vCPUs (AMD EPYC).", "a search for a fragment's poses among spectators with the learned potential PET-MAD (73 atoms): 78 s on 16 vCPUs (AMD EPYC).", "r²SCAN+rVV10 single point on a slab in our DFT code, with a search for lower electronic states, 2 runs (70 to 73 atoms): 133 to 366 s each on 16 vCPUs (AMD EPYC, Intel Xeon).", "optB88-vdW single point on a slab in our DFT code, with a search for lower electronic states, 2 runs (70 to 73 atoms): 35 to 47 s each on 16 vCPUs (AMD EPYC).", "RPBE single point on a slab in our DFT code, with a search for lower electronic states, 2 runs (70 to 73 atoms): 33 to 55 s each on 16 vCPUs (AMD EPYC, Intel Xeon).", "rev-vdW-DF2 force constants of an adsorbate by finite differences in our DFT code (73 atoms): 196 s on 16 vCPUs (AMD EPYC)."]}